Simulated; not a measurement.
{"formula": "Pd3Cu3Zn2", "space_group": "Pmmm", "property": "plasma frequency and Fermi velocity", "method": {"name": "r²SCAN", "program": "The DFT code and BoltzTraP2 26.3.1", "known_error": "In our tests on 28 metals, its plasma frequencies missed the measured ones by 13% in the median and were mostly too high, most of all in the magnets Fe and FeSn, at 1.7 and 2.6 times the measured."}, "notes": ["BoltzTraP2 interpolated the bands from 2172 irreducible k-points. The sums over the Fermi surface are at 300 K, without spin–orbit coupling. The plasma frequency is Drude's, unscreened. All electrons are taken to have one mean free path λ, which isn't calculated. Correlations that make electrons heavier are left out."], "values": {"plasma_frequency_eV": 6.31, "rms_fermi_velocity_1e5_m_per_s": 9.31, "resistivity_times_mean_free_path_1e-16_ohm_m2": 12.0, "lowest_plasma_frequency_eV": 5.36, "highest_plasma_frequency_eV": 7.11, "resistivity_times_mean_free_path_along_best_axis_1e-16_ohm_m2": 9.99, "resistivity_times_mean_free_path_along_worst_axis_1e-16_ohm_m2": 14.8}, "structure": {"cell": {"a": 3.878, "b": 3.978, "c": 6.853}, "sites": [["Pd", "1a", 0, 0, 0], ["Pd", "1c", 0, 0, 0.5], ["Pd", "1f", 0.5, 0.5, 0], ["Cu", "1h", 0.5, 0.5, 0.5], ["Cu", "2r", 0, 0.5, 0.2562], ["Zn", "2s", 0.5, 0, 0.2502]], "relaxed_in": "r²SCAN", "starting_structure": "a calculated one from the Alexandria database"}, "ground_state": {"method": "r²SCAN", "program": "dft", "energy_above_hull_meV_per_atom": 40, "magnetic_order": "none"}, "notes_on_the_results": {"notes": ["The plasma frequency is 7.11 eV along c, 6.32 along a and 5.36 along b, with a root mean square of 6.31. On their own k-mesh, these sums have 0.23 states per eV and atom at the Fermi level.", "The resistivity times λ is 9.99 × 10⁻¹⁶ Ω m² along c, 12.0 along a and 14.8 along b, with a harmonic mean of 12.0."]}, "run_times": {"this_property": ["r²SCAN single point with band energies (8 atoms, 392 k-points, bands at 135 k-points): 12 s on 4 vCPUs (AMD EPYC).", "r²SCAN single point with band energies, 7 runs (8 atoms, 392 k-points): from 8 s (bands at 312 k-points) to 15 s (bands at 1,086 k-points) on 16 vCPUs (AMD EPYC), summing to 92 s.", "BoltzTraP2, band interpolation and Boltzmann transport, 4 runs (8 atoms, 5 bands): from 10 s (135 irreducible k-points) to 31 s (2,172 irreducible k-points) on 4 vCPUs (Intel Xeon), summing to 62 s.", "Together these used 29 vCPU-minutes."]}}